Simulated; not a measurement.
{"formula": "SrGeO3", "space_group": "C2/c", "property": "orbital make-up of the electronic states", "method": {"name": "r²SCAN, with Löwdin's projections of the states", "program": "our DFT code", "known_error": "In our tests on 61 crystals, our DFT code and VASP agreed within 0.05 eV on a centre and 1 point on a share nine times in ten, but another choice of orbitals often changes a share by 10 to 60% of itself, and typically moves a centre by 0.1 eV, or by 0.3 for an early metal's d and 0.7 for a metal's p."}, "notes": ["Our DFT code projects the states on free atoms' orbitals, made orthogonal by Löwdin's method, and our own script averages over energy, so counts and shares are approximate.", "A shell's centre is the mean energy of the middle 80% of its filled states, over all its element's atoms, and its marks are the means around their 10% and 90% points. Its count includes its share of the bonds, so a formally empty shell has one too.", "What a shell has below the lowest energy that is counted, as in the 2s bands of N, O and F, is left out, so its count can be short.", "Energies are from the valence-band top, and states are counted down to −12 eV, or −17 for Ge 4s. A shell may have gaps between its marks, so its centre is a mean and needn't be a level. Weight in a distant band can pull a mark far out, and the centre too.", "The shares of the highest filled and the lowest empty state are means over any states that are degenerate with them. Those within 0.3 eV can differ, since a flatter band nearby can outweigh that state.", "The empty d shell of Sr is projected on for the shares, and not for the counts.", "The d shell of Sr is wide enough to take in part of the neighbours' states, so its weight in the filled states can be too high.", "The remaining notes are on the crystal's structure and ground state.", "A crystal with this formula and space group has been made, but this one began from another, predicted structure, and needn't have the same arrangement of atoms.", "The gap in r²SCAN is typically 20 to 30% too narrow, by our tests."], "caution": "Some of these results are doubtful; see the notes after them.", "structure": {"cell": {"a": 10.736, "b": 10.325, "c": 5.53, "beta": 100.53}, "sites": [["Sr", "4e", 0, 0.1006, 0.25], ["Sr", "4e", 0, 0.6793, 0.25], ["Ge", "8f", 0.2153, 0.4084, 0.2611], ["O", "8f", 0.122, 0.1009, 0.6764], ["O", "8f", 0.1314, 0.2732, 0.1574], ["O", "8f", 0.1552, 0.4699, 0.5265]], "relaxed_in": "r²SCAN", "starting_structure": "a calculated one from the Alexandria database"}, "values": {"filled_shells": {"Ge 4s": {"electrons_per_atom": 0.5, "centre_eV": -6.83, "lower_mark_eV": -8.9, "upper_mark_eV": -4.6}, "Ge 4p": {"electrons_per_atom": 1.0, "centre_eV": -3.63, "lower_mark_eV": -5.7, "upper_mark_eV": -1.7}, "O 2p": {"electrons_per_atom": 5.1, "centre_eV": -1.95, "lower_mark_eV": -5.0, "upper_mark_eV": -0.5}}, "shares_within_0.3_eV_of_the_valence_band_top_percent": {"O 2p": 96, "Sr 4d": 1, "Ge 4p": 1, "the rest": 2}, "shares_within_0.3_eV_of_the_conduction_band_bottom_percent": {"Ge 4s": 20, "O 2p": 14, "Ge 4p": 3, "Sr 4d": 2, "the rest": 63}, "shares_of_the_highest_filled_state_percent": {"O 2p": 98, "Ge 4p": 1, "the rest": 2}, "shares_of_the_lowest_empty_state_percent": {"Ge 4s": 19, "O 2p": 11, "Ge 4p": 2, "Sr 4d": 1, "the rest": 67}}, "ground_state": {"method": "r²SCAN", "program": "our DFT code", "energy_above_hull_meV_per_atom": 49, "magnetic_order": "none"}, "notes_on_the_results": {"notes": ["The rest of the states lies in shells that aren't named, such as most elements' outer s, or in no orbital, as between the atoms. At the conduction-band bottom it is so large that the named shells are a poor description. Most metals' empty p shells aren't projected on, so their neighbours' counts and shares take in part of that weight.", "The remaining notes are on the crystal's structure and ground state.", "The crystal lies 49 meV per atom above another structure of this formula, a measured one (COD 1530475) in space group P-1."]}, "run_times": {"this_property": ["Our DFT code, r²SCAN single point with density of states, 2 runs (20 atoms, 80 k-points, 640-point k-mesh for the density of states): 43 to 50 s each on 16 vCPUs (AMD EPYC).", "Of these, the runs added for the analysis of the shells (methods run: r²SCAN) used 11 vCPU-minutes.", "Of these, the runs added for the analysis of the band edges (methods run: r²SCAN) used 13 vCPU-minutes.", "A calculation may also rest on runs that weren't added for it."]}}